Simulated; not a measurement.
{"formula": "KCoIrCl6", "space_group": "C2", "property": "Mössbauer parameters", "of": {"nucleus": "193Ir"}, "method": {"name": "r²SCAN+rVV10", "program": "dft", "known_error": "These runs use the DFT code's usual PAW data, as the ground state did."}, "notes": ["The hyperfine field rests on the calculated magnetic order, leaves out its orbital and dipolar parts, which can be as large, and isn't given as a value. It has hardly been tested at this nucleus, and may be several times off.", "Spin–orbit coupling is left out, which can move the gradients at and beside Ir. In our tests it moved some heavy elements' by next to nothing, and Bi's in Bi₂Se₃ by over half.", "The gradients are those of the magnetic state, whose order, uneven filling of the orbitals or slight distortion can give a site a gradient or an asymmetry that the structure's symmetry forbids.", "The remaining notes are on the crystal's structure and ground state.", "The crystal's structure is within 0.1 Å of space group P312.", "In our tests on five chlorides and bromides, the gap in r²SCAN with a U was up to 1.5 eV too narrow.", "With spin–orbit coupling a gap in r²SCAN+U+rVV10 is usually too narrow, so it needn't be nearer the real one than the gap without.", "r²SCAN+U+rVV10 can choose the wrong magnetic order, or give one to a crystal that really has none.", "With a U, an order of the d orbitals can distort a crystal far more than it really does."], "caution": "The crystal's structure or ground state is in some doubt; see the notes after the results.", "structure": {"cell": {"a": 6.174, "b": 10.765, "c": 6.897, "beta": 90.06}, "sites": [["K", "2a", 0, 0, 0], ["Co", "2b", 0, 0.6669, 0.5], ["Ir", "2b", 0, 0.3339, 0.5], ["Cl", "4c", 0.1347, 0.4945, 0.6967], ["Cl", "4c", 0.1709, 0.1839, 0.6958], ["Cl", "4c", 0.1879, 0.8228, 0.6944]], "relaxed_in": "r²SCAN+U+rVV10 (U = 2.3 eV on Co)", "starting_structure": "a calculated one from the Alexandria database"}, "values": {"sites": {"Ir": {"isomer_shift_mm_per_s": -1.96, "quadrupole_splitting_mm_per_s": 0.31, "Vzz_1e21_V_per_m2": 2.03, "asymmetry": 0.15, "Vzz_axis": "along c", "contact_hyperfine_field_T": null}}}, "ground_state": {"method": "r²SCAN+U+rVV10", "program": "dft", "energy_above_hull_meV_per_atom": 25, "magnetic_order": "ferromagnetic", "kind_of_order_is_decided_in_this_method": false}, "notes_on_the_results": {"notes": ["The parameters are for atoms at rest. Velocities are for the γ ray of 73 keV. They are calculated without the U, on the structure and in the magnetic order that r²SCAN+U+rVV10 gave. The splitting has the sign of eQVzz, for the ground level's tabulated quadrupole moment Q of +751 mb (Stone, IAEA, INDC(NDS)-0833, 2021).", "At Ir the calculation gives a contact hyperfine field of −3.9 T, counted as positive along the crystal's net spin moment.", "By Löwdin's projections in the DFT code, Ir's d orbitals hold 7.65 electrons, and dxy + dx²−y² − (dxz + dyz)/2 − dz² is +0.03, with z along the axis of Vzz. These counts move charge from anions to cations, so they compare only between sites with like neighbours, and to about 0.03 electron. A positive imbalance makes Vzz more positive, but uneven p orbitals, which aren't counted, often outweigh it.", "The isomer shift is against Ir metal, from the density at the nucleus by a straight line that is fitted to the measured shifts of 7 sites. So few sites make the known error itself unsure, and five of them are complex ions, which we calculated in salts of our own choice.", "The remaining notes are on the crystal's structure and ground state.", "The crystal's relaxation began in space group P312 with 9 atoms in the primitive cell, and didn't keep that symmetry.", "The magnetic order is undecided, since the lowest states are too close to rank with confidence.", "The electrons with a U may settle in several states, and this is the lowest that a search found in this cell."]}, "run_times": {"this_property": ["r²SCAN+rVV10 single point with electric field gradients (9 atoms, 180 k-points, spin-polarised): 4.8 min on 4 vCPUs (Intel Xeon).", "r²SCAN+rVV10 single point (9 atoms, 45 k-points, spin-polarised): 80 s on 4 vCPUs (Intel Xeon).", "r²SCAN+rVV10 single point, 2 runs (9 atoms, 180 k-points, spin-polarised): 45 to 51 s each on 16 vCPUs (Intel Xeon).", "Together these used 50 vCPU-minutes."]}}